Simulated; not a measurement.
{"formula": "BaAu2O2", "space_group": "I4_1/amd", "property": "large polarons", "method": {"name": "r²SCAN, by Fröhlich's model and Feynman's solution of it, from the band masses, the Born charges and the vibrations at Γ", "program": "dft", "known_error": "In our tests on six simple semiconductors and halides, the electrons' coupling lay within 20% of the value that follows from measurements in five (listed by Devreese, arXiv:cond-mat/0004497) and was half of it in CuCl (whose measured phonon we took from memory), and holes, edges of d or f bands and compounds of Pb, Bi or Po weren't tested."}, "notes": ["Spin–orbit coupling is left out. Where an edge is made of the levels of Au, other than s levels, it can change that carrier's mass severalfold, and the other values change with the mass.", "Masses are in electron masses, at the polar phonons' energy from each band edge, and α is the Fröhlich coupling. The model leaves out short-range forces, which can trap a carrier whatever its α.", "The remaining notes are on the crystal's structure and ground state.", "In our tests on compounds of Rh, Ir, Pd, Pt or Au with oxygen or a halogen, the gap in r²SCAN was typically 30 to 50% narrower than HSE06's, which may itself be too wide.", "With spin–orbit coupling a gap in r²SCAN is usually too narrow, so it needn't be nearer the real one than the gap without."], "caution": "Some of these results are doubtful; see the notes after them.", "structure": {"origin_choice": 2, "cell": {"a": 6.006, "c": 10.615}, "sites": [["Ba", "4a", 0, 0.75, 0.125], ["Au", "8d", 0, 0, 0.5], ["O", "8e", 0, 0.25, 0.121]], "relaxed_in": "r²SCAN", "starting_structure": "a calculated one from the Open Quantum Materials Database"}, "values": {"electron_frohlich_coupling": 1.9, "electron_polaron_binding_meV": 39, "electron_polaron_mass_m_e": 0.51, "hole_frohlich_coupling": 2.89, "hole_polaron_binding_meV": 61, "hole_polaron_mass_m_e": 2.1, "mean_longitudinal_polar_phonon_meV": 20}, "ground_state": {"method": "r²SCAN", "program": "dft", "energy_above_hull_meV_per_atom": 77, "magnetic_order": "none"}, "notes_on_the_results": {"notes": ["ε∞ is 5.90 and ε₀ is 18.8, and 1/ε∞ − 1/ε₀, as a mean over directions, is 0.114. The longitudinal polar modes that screen most lie between 9 and 70 meV. One mean stands for them only roughly.", "Electrons, at Γ: the conductivity mass is 0.34, and α uses ⟨√m⟩² = 0.36. Summed over the polar modes, α is 1.90, and with a mean phonon of 20 meV the length √(ħ/2mω) is 23.0 Å. The polaron is bound by 39.1 meV, and its mass is 0.51.", "Holes, at Γ: the conductivity mass is 0.86, and α uses ⟨√m⟩² = 0.85, over 2 bands. Summed over the polar modes, α is 2.89, and with a mean phonon of 20 meV the length √(ħ/2mω) is 14.8 Å. The polaron is bound by 61.2 meV, and its mass is 2.1. With the band's anisotropy, the coupling is taken to add to the polaron's mass as α = 3.87 would in a round band. The bands' mixing, which is left out, would make the polaron heavier. By direction and band, the masses run from about 0.19 to 2.4 or more, so one mass stands for them only roughly.", "The lowest vibration at Γ, at 28 cm⁻¹, is too near zero to tell whether the crystal would distort.", "The remaining notes are on the crystal's structure and ground state.", "The crystal's relaxation began in space group C2/c with 10 atoms in the primitive cell, and ended within 0.03 Å of the higher symmetry of space group I4_1/amd."]}, "run_times": {"this_property": ["r²SCAN DFPT Γ-point phonons, permittivity and Born charges with their ground state (10 atoms, 75 k-points, further k-points of its own for the field's response): 76 s on 16 vCPUs (Intel Xeon).", "r²SCAN single point with band energies (10 atoms, 60 k-points, bands at 105 k-points): 11 s on 16 vCPUs (Intel Xeon).", "Together these used 23 vCPU-minutes."]}}